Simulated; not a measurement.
{"formula": "Tl5I4Cl", "space_group": "I4", "property": "band gap", "method": {"name": "HSE06, without phonons or spin–orbit coupling, but for the values that name the coupling", "program": "dft", "known_error": "In our tests on ten halides of Tl or Pb, HSE06 without spin–orbit coupling missed the measured gap by 0.3 eV on average, either way."}, "notes": ["The change that spin–orbit coupling makes to the gap is from HSE06 made self-consistent with it.", "In our tests on five halides of Tl or Pb, HSE06's gap with the coupling was 0.4 to 1.0 eV narrower than the measured one.", "Coordinates of k are in the reciprocal axes of the conventional cell."], "structure": {"cell": {"a": 10.758, "c": 6.87}, "sites": [["Tl", "2a", 0, 0, 0], ["Tl", "8c", 0.0979, 0.2761, 0.5176], ["I", "8c", 0.0868, 0.3077, 1.0219], ["Cl", "2a", 0, 0, 0.4526]], "relaxed_in": "r²SCAN+rVV10", "starting_structure": "a calculated one from the Alexandria database"}, "values": {"band_gap_eV": 2.69, "gap_type": "direct", "valence_top_at": "zone-boundary point k = (0.5, 0, 0.5)", "conduction_bottom_at": "zone-boundary point k = (0.5, 0, 0.5)", "least_direct_gap_eV": 2.69, "band_gap_with_spin_orbit_eV": 2.36, "least_direct_gap_with_spin_orbit_eV": 2.36}, "ground_state": {"method": "r²SCAN+rVV10", "program": "dft", "energy_above_hull_meV_per_atom": 34, "band_gap_eV": 2.33, "band_gap_with_spin_orbit_eV": 2.0, "magnetic_order": "none"}, "run_times": {"this_property": ["HSE06 single point with band energies, 2 runs (10 atoms): 35 s (3×3×3 k-mesh, bands at 1 k-point) and 73 s (45 k-points, bands at 3 k-points) on 16 vCPUs (Intel Xeon).", "HSE06+SOC single point with band energies (10 atoms, 3×3×3 k-mesh, bands at 1 k-point): 1.9 min on 32 vCPUs (Intel Xeon).", "Together these used 90 vCPU-minutes."]}}